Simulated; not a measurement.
{"formula": "IrV3O9", "space_group": "C2/c", "property": "point defect", "of": {"defect": "V on Ir's site"}, "method": {"name": "r²SCAN supercell at one k-point, searched from several starting structures in PBEsol, relaxed in VASP, given its energies by single points in our DFT code, corrected for its size, and set against HSE06's band edges", "program": "VASP 6.6.1 for the supercells' structures, with our DFT code for their energies, our DFT code for the band edges and the permittivity, our DFT code for the search for higher spins, and pydefect 0.10.1 for the correction", "known_error": "This sort of defect wasn't checked systematically, but donors' levels deeper than 0.1 eV were 0.4 eV from measured ones on average, and anion vacancies' 0.6 eV; formation energies were 0.5 eV off for Schottky and Frenkel pairs, nearly all in halides, and a like calculation of neutral oxygen vacancies was 0.8 eV off. All those tests but the oxygen vacancies' had VASP's energies for the supercells, and not our DFT code's. For those energies the cells weren't relaxed again in our DFT code, which would usually change the energies only slightly. A capture's relaxation and emission peak are more sensitive to that."}, "notes": ["Charges from +2 to −2 were calculated, in a supercell of 78 atoms whose images lie 10.1 Å apart. There, at one mean-value k-point, away from Γ, VASP relaxed 27 defect structures with PBEsol, and then, with r²SCAN, the best at each charge that the defect held. A relaxation stops, often at its first step in the second functional, once it is predicted to gain under 4 meV more in the first or 8 meV in the second, and that gain is counted. One that runs out of steps may have up to 50 meV left. The size correction (after Kumagai and Oba) uses a static permittivity of 10.7 to 13.1 by axis.", "Only the nearest neighbours are listed, so longer bonds may be left out."], "caution": "Some of these results are doubtful; see the notes after them.", "values": {"host_band_gap_eV": 1.67, "stable_charges": null, "transition_levels": [{"charges": "+2/+1", "above_valence_band_eV": null, "below_conduction_band_eV": null}, {"charges": "+1/0", "above_valence_band_eV": 0.7, "below_conduction_band_eV": 0.97}], "formation_energy_with_fermi_level_at_valence_band_top_eV": {"+2": null, "+1": -0.61, "0": 0.09}, "formation_energy_with_fermi_level_in_mid_gap_eV": 0.09, "growth_for_these_energies": {"favours_the_defect": "most", "chemical_potentials_from_elements_at_0_K_eV": {"V": -5.16, "Ir": -0.04}, "in_equilibrium_with": ["solid IrO₂ from the Materials Project", "solid V₂O₅ from our own calculations", "solid V₆O₁₃ from the Materials Project"]}, "unpaired_electrons": {"+2": null, "+1": 1, "0": 2}, "capture_of_a_carrier": {"charge_before": 1, "captures": "electron", "zero_phonon_line_eV": 0.97, "relaxation_energy_eV": null, "mean_phonon_energy_meV": null, "huang_rhys_factor": null, "classical_barrier_to_nonradiative_capture_eV": null, "emission_peak_if_radiative_eV": null, "emission_width_at_300_K_eV": null}}, "structure": {"cell": {"a": 14.072, "b": 6.981, "c": 10.053, "beta": 126}, "sites": [["Ir", "4c", 0.25, 0.25, 0], ["V", "4e", 0, 0.4746, 0.25], ["V", "8f", 0.1221, 0.1002, 0.1814], ["O", "4a", 0, 0, 0], ["O", "8f", 0.0732, 0.327, 0.1953], ["O", "8f", 0.1026, 0.3922, 0.9095], ["O", "8f", 0.1619, 0.0392, 0.8418], ["O", "8f", 0.2314, 0.1254, 0.1613]], "relaxed_in": "r²SCAN", "starting_structure": "a calculated one from the Alexandria database"}, "ground_state": {"method": "r²SCAN", "program": "our DFT code", "energy_above_hull_meV_per_atom": 4, "magnetic_order": "none"}, "notes_on_the_results": {"notes": ["Aligned by the mean electrostatic potential, HSE06's valence-band top lies 0.53 eV below r²SCAN's, and its conduction-band bottom 0.40 eV above r²SCAN's, whose gap is 0.73 eV with the supercell's settings. These values leave out spin–orbit coupling, which narrows the ground state's gap by 0.07 eV. Unless it is said below, a deep level stays put while those edges move, so its depth changes by that edge's shift.", "The formation energies and levels are from single points in our DFT code with r²SCAN, at the same k-point, on the structures that VASP relaxed: the perfect cell's and the defect's at charges of +2, +1, 0, −1 and −2. The elements' energies are our DFT code's too, as the chemical potentials are. The structures, the spins, the orbitals that decide which states count and the relaxation that follows a capture are VASP's. So are r²SCAN's own gap and band edges above.", "It isn't known whether the defect can turn negative.", "At a charge of +2, it has 6 O at 1.88 Å, where Ir had 6 O at 1.98 Å. At a charge of +1, with one unpaired electron and 60% of the atoms' spin on one V, it has 6 O at 1.88 to 1.94 Å, where Ir had 6 O at 1.98 Å. At a charge of 0, with two unpaired electrons and 57% of the atoms' spin on one V, it has 6 O at 1.91 to 1.99 Å, where Ir had 6 O at 1.98 Å.", "These energies put the crystal 4 meV per atom above its competing phases of other formulas, which is within the functional's error, so it is taken as level with them, which narrows the chemical potentials' range or fixes them.", "Where a closed shell's last filled and first empty orbitals lay close in energy and were at least partly localised, our DFT code relaxed it in r²SCAN both without spin and as a triplet. For the charge of +2, where they lay 0.23 eV apart, the triplet puts a hole into the valence band, and so isn't counted as a state of the defect; its total energy is 0.13 eV lower than the closed shell's. With the true, wider gap the defect might hold such a triplet, so the spin at +2 is unsure in r²SCAN. For the charge of −2, where they lay 0.13 eV apart, the triplet puts an electron into the conduction band, and so isn't counted as a state of the defect; its total energy is 0.79 eV lower than the closed shell's. With the true, wider gap the defect might hold such a triplet, so the spin at −2 is unsure in r²SCAN. No state with opposed spins and no net moment was sought.", "For the charge of −2 the higher spin is passed over only for how its spread carriers are counted. With the true, wider gap the defect might hold them otherwise than in r²SCAN, and that spin might then be the lower. So the energy at a charge of −2 turns on that, and isn't settled. That leaves the list of stable charges unsettled.", "At a charge of +1 the defect can capture an electron from the conduction-band bottom, which frees 0.97 eV. The energy that the atoms then give to phonons is uncertain, since before they move the captured carrier may lie partly in a band, so it isn't given, and nor is what follows from it. Any error in HSE06's gap passes into these energies. Transitions within V's own d or f shells weren't calculated.", "Where V has a partly filled d or f shell, its levels are less sure, since r²SCAN misplaces such a shell. At a charge of −2 a state with two unpaired electrons lay lowest in PBEsol, but had some of its charge in a band. So the one that was kept, with no unpaired electrons, may be an excited state, and that charge more stable than it seems.", "This method gives each carrier all of its band edge's move from r²SCAN to HSE06, or none of it, though a carrier may really take a part. Carriers that several atoms near the defect share are given none, which may leave the calculated state too low at a charge of +2. Carriers in a wide orbital are given all of it, which raises the calculated state by 0.4 eV at a charge of −1 and 0.8 eV at −2, and may be too much. So the energy at a charge of +2, −1 or −2 turns on that, and isn't settled. That leaves the list of stable charges and the level (+2/+1) unsettled.", "These numbers aren't settled, and are only for information. The charges that came out stable are +2, +1 and 0. With the Fermi level at the valence-band top, the formation energy came out at −0.68 eV at a charge of +2, 1.79 eV at −1 and 4.40 eV at −2. Counted from the valence-band top, the runs put the level (+2/+1) at 0.07 eV.", "O₂ is taken as no richer than at 1000 K and 1 bar, and all else is at 0 K. With the Fermi level less than 0.61 eV above the valence-band top its energy is below zero, so it would form until it had pushed the Fermi level back.", "The remaining notes are on the crystal's structure and ground state.", "In our tests on compounds of Rh, Ir, Pd, Pt or Au with oxygen or a halogen, so narrow a gap in r²SCAN was typically 45 to 65% narrower than HSE06's, which may itself be too wide."]}, "run_times": {"this_property": ["Our DFT code, r²SCAN single point (26 atoms, 30 k-points): 15 s on 4 vCPUs (Intel Xeon).", "Our DFT code, HSE06 single point with band energies (26 atoms, 45 k-points, bands at 3 k-points): 7.9 min on 16 vCPUs (Intel Xeon).", "Our DFT code, r²SCAN single point with band energies (26 atoms, 60 k-points, bands at 4 k-points): 13 s on 16 vCPUs (Intel Xeon).", "Our DFT code, r²SCAN DFPT Γ-point phonons, permittivity and Born charges with their ground state (26 atoms, 60 k-points, further k-points of its own for the field's response): 5.2 min on 16 vCPUs (Intel Xeon).", "pydefect, finite-size charge corrections, 28 runs: 2 to 3 s each on 4 vCPUs, summing to 70 s.", "Our DFT code, r²SCAN relaxation of a supercell's atoms, to compare its spins, 4 runs (78 atoms, 1 k-point): from 87 s (3 steps) to 6.3 min (spin-polarised, 5 steps) on 4 vCPUs (Intel Xeon), summing to 16 min.", "Our DFT code, r²SCAN single point, 6 runs (78 atoms, 1 k-point): from 42 s to 6.2 min (spin-polarised, charged cell) on 4 vCPUs (Intel Xeon), summing to 15 min.", "Its runs, timed or not, include those on the perfect crystal, and any on an element, but not those behind its hull of competing phases."]}}